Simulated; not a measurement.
{"step": "dmbd* → CH3C(CH)C(CH2)CH3* + H*", "abbreviations": {"dmbd": "2,3-dimethylbutadiene, C6H10"}, "face": "RuAl(110)", "about": "Part of a network of reactions for the thermal atomic layer deposition of RuAl on itself. The slab was cut from the crystal at rev-vdW-DF2's lattice (a = 2.993 Å), and is 6.3 Å thick, with its lowest 50% of atoms held and Al and Ru outermost. In rev-vdW-DF2 its surface energy is 42% above that of the lowest face that was tried, (100), at chemical potentials midway between those of the film's equilibria with its two neighbouring solids. In rev-vdW-DF2's tests of this slab with Cl, CO and an adatom, a finer k-mesh than the energies' moved an energy of adsorption by up to 0.007 eV (0.4%), a wider cell (where the site was the same) by 0.01 eV (0.6%), and more held layers by 0.05 eV (2.7%), where the percentages are of those energies' mean size. The clean slab has no moment in rev-vdW-DF2, but r²SCAN+rVV10 has a magnetic state that is 1 meV an atom lower, which isn't used.", "method": "Plane-wave PAW DFT in our DFT code. rev-vdW-DF2 made the structures and vibrations, from starts that learned potentials proposed, and r²SCAN+rVV10, optB88-vdW and RPBE are single points on those structures. optB88-vdW is close kin to rev-vdW-DF2, so their agreement shows little, and RPBE has no dispersion, so it binds large fragments too weakly. A star marks what is adsorbed. Each fragment is alone in its cell on a clean face, where a film that grows is crowded and rough. Energies are electronic, with no zero-point energy unless they say so. The slab is Al32Ru32, with its lowest 32 atoms held, in a cell of 1.01 nm² by 25 Å, with a dipole correction. Its k-mesh is 2×2 shifted for structures and 3×3 for energies, which are extrapolated from a Gaussian smearing of 0.2 eV. Each energy had a search for lower electronic states. rev-vdW-DF2's also tested for a magnet, and the other methods have spin only where it found one. Wavenumbers are with the slab held still, so by the reduced mass the stretch of a bond to one of its atoms is too low, by up to about half where that atom is much the lighter. Reactants and products are each at their lowest found, and apart, from runs that aren't among those timed here. Free molecules and solids were relaxed in rev-vdW-DF2 too, in cells and meshes of their own, and each method has one cutoff for them and the slab. Atoms count as bonded within 1.22 times the sum of their covalent radii plus 0.1 Å, and hollows of different stacking aren't told apart.", "search": "The learned potential PET-MAD began 18 scans and 40 guesses with the bonds half made, and refined the lowest, which it also tried at 24 other places. Another learned potential climbed from 32 copies of the lowest tops. DFT tried 3 of the lowest paths, and a lower one may exist. Moves between sites and conformers are taken to be faster than the step. One calculator jumped between all these structures, which is the likely cause of any warning on its trajectory's energy.", "known_errors": ["Against 15 barriers of small molecules on Ru, Rh, Ir and NiAl, derived from measurements (three are those of functionals that match molecular beams, one of them RPBE), the mean absolute error was 0.41 eV (46% of the mean size) in rev-vdW-DF2, 0.50 (55%) in r²SCAN+rVV10, 0.35 (39%) in optB88-vdW and 0.16 (18%) in RPBE. On average rev-vdW-DF2 put the 7 from the gas 0.56 eV (77%) too low, the 5 splittings on the surface 0.29 eV (31%) too low and the 3 recombinations 0.28 eV (22%) too high. In rev-vdW-DF2, 29 differences between them of over 0.2 eV (0.87 on average) were 58% off, and 86% had the right sign. So rev-vdW-DF2 missed our pass mark (0.2 eV and 25%, with differences under 50% off and 85% right in sign). RPBE met it. Trends between faces are barely tested. No measured case had a halogen, a precursor or a large ligand, or was on Mo or a silicide.", "A random 162 steps were searched again on PET-MAD alone, about three times as hard and from another seed. In rev-vdW-DF2 its top was over 0.1 eV lower (about 14% of a typical barrier) in 24, and that much higher in 11. Only 10 of the lower ones were converged saddles that lead to the products, and those were at most 0.5 eV lower.", "As a test of the program alone, VASP made r²SCAN+rVV10 single points on the same structures for 1099 steps of smaller fragments without spin. Its barriers differed from our DFT code's by a mean 0.004 eV (0.6% of their mean size), and by at most 0.03."], "outcome": "The top is a saddle that was converged on DFT's forces, with a negative curvature along its mode. DFT relaxations from its two sides gave the structures before and after it. Those could stop at 0.05 eV/Å, so either may be a shelf and no true minimum.", "top_above_the_reactants_eV": {"rev-vdW-DF2": 0.45, "r²SCAN+rVV10": 0.27, "optB88-vdW": 0.6, "RPBE": 0.57, "range": "0.33 eV, 70% of their mean size (0.33 eV without RPBE)"}, "top_above_the_free_molecule_eV": {"rev-vdW-DF2": -1.82, "r²SCAN+rVV10": -2.18, "optB88-vdW": -1.57, "RPBE": -0.19, "range": "1.99 eV, 138% of their mean size (0.61 eV without RPBE)", "signs": "agree"}, "reaction_energy_eV": {"rev-vdW-DF2": -0.06, "r²SCAN+rVV10": -0.32, "optB88-vdW": 0.09, "RPBE": 0.07, "range": "0.41 eV, 304% of their mean size (0.41 eV without RPBE)", "signs": "differ"}, "rates": {"about": "By transition-state theory, at kT/h over the highest in free energy of the top and the two sides, with no tunnelling, diffusion or count of equivalent paths. Where two fragments meet, a constant is per site, and is to be multiplied by both coverages. The adsorbate's atoms vibrate harmonically on a rigid slab, with imaginary modes and those under 50 cm⁻¹ raised to that, which understates the entropy of what is loosely bound.", "°C": [200, 300, 400], "forward": {"rev-vdW-DF2_zero_point_change_to_the_top_eV": -0.19, "rev-vdW-DF2_prefactor_over_the_top_at_300_°C_per_s": "5.2e+12", "log10_rate_constant_per_s": {"rev-vdW-DF2": [9.9, 10.5, 10.9], "r²SCAN+rVV10": [11.8, 12.0, 12.2], "optB88-vdW": [8.3, 9.1, 9.7], "RPBE": [8.7, 9.4, 10.0], "range": [3.5, 2.9, 2.5], "range_without_RPBE": [3.5, 2.9, 2.5]}}, "backward": {"rev-vdW-DF2_zero_point_change_to_the_top_eV": 0.0, "rev-vdW-DF2_prefactor_over_the_top_at_300_°C_per_s": "8.4e+12", "log10_rate_constant_per_s": {"rev-vdW-DF2": [7.5, 8.5, 9.2], "r²SCAN+rVV10": [6.6, 7.7, 8.5], "optB88-vdW": [7.4, 8.4, 9.1], "RPBE": [7.6, 8.6, 9.2], "range": [1.0, 0.9, 0.7], "range_without_RPBE": [0.9, 0.8, 0.7]}}, "from_the_gas": {"about": "Of an ideal gas that is trapped at every collision, and then either leaves or takes this step, on 15 sites a nm².", "collisions_per_site_and_s_at_10_Pa": [8900.0, 8100.0, 7500.0], "log10_chance_per_collision": {"rev-vdW-DF2": [0.0, 0.0, 0.0], "r²SCAN+rVV10": [0.0, 0.0, 0.0], "optB88-vdW": [0.0, 0.0, 0.0], "RPBE": [-2.1, -2.6, -3.0], "range": [2.1, 2.6, 3.0], "range_without_RPBE": [0.0, 0.0, 0.0]}}}, "in_rev-vdW-DF2": {"apart": {"dmbd*": "C to 1 Ru (×4)", "CH3C(CH)C(CH2)CH3*": "C to 1 Al and 2 Ru; C to 1 Ru (×2); C to 1 Al and 1 Ru", "H*": "H to 2 Ru"}, "along_the_path": {"before": {"eV_against_the_top_on_the_structures_mesh": -0.34, "parting_C1–H3_Å": 1.14, "bonded": "C to 1 Al and 2 Ru; C to 1 Ru (×2); C to 2 Ru"}, "top": {"eV_against_the_top_on_the_structures_mesh": 0.0, "parting_C1–H3_Å": 1.59, "bonded": "C to 1 Al and 2 Ru; H to 1 Ru; C to 1 Ru (×2); C to 1 Al and 1 Ru"}, "after": {"eV_against_the_top_on_the_structures_mesh": -0.56, "parting_C1–H3_Å": 2.93, "bonded": "C to 1 Al and 2 Ru; H to 1 Al and 2 Ru; C to 1 Ru (×2); C to 1 Al and 1 Ru"}}, "at_the_top": {"bonds_to_the_slab_Å": {"C1–Ru(s)": [2.13, 2.17], "C1–Al(s)": [2.35], "H3–Ru(s)": [1.68], "C4–Ru(s)": [2.24], "C9–Ru(s)": [2.23], "C10–Ru(s)": [2.23], "C10–Al(s)": [2.54]}, "own_bonds_Å": {"C1–C4": 1.47, "C4–C5": 1.51, "C4–C9": 1.43, "C9–C10": 1.46, "C9–C13": 1.51}, "bader_charge_e": -0.81, "bader_charges_e": {"C1": -0.46, "C4": -0.07, "C5": 0.01, "C9": -0.07, "C10": -0.32, "C13": 0.01}, "work_function_eV": {"clean": 4.91, "with_it": 3.98}, "d_band_centre_of_the_bonded_atoms_when_clean_eV": -0.83, "largest_move_of_a_slab_atom_Å": 0.35, "wavenumbers_cm-1": "827i 89 93 131 190 192 205 222 313 331 384 428 458 493 509 545 596 712 722 869 915 969 986 997 999 1018 1102 1158 1189 1280 1350 1359 1367 1379 1409 1421 1430 1443 1778 2668 2836 2911 2918 2942 2955 2972 3014 3037", "structure_Å": "C1 0.00 0.00 1.66; H2 -0.85 0.50 2.18; H3 1.03 1.22 1.73; C4 0.51 -1.21 2.33; C5 1.86 -1.23 3.01; H6 2.50 -2.08 2.71; H7 1.70 -1.33 4.10; H8 2.42 -0.31 2.81; C9 -0.34 -2.35 2.43; C10 -1.71 -2.29 1.96; H11 -2.36 -1.48 2.32; H12 -2.25 -3.27 2.09; C13 0.17 -3.60 3.11; H14 -0.49 -4.45 2.91; H15 1.19 -3.87 2.81; H16 0.18 -3.43 4.20; Al(s) -1.35 0.84 -0.07; Ru(s) 1.26 0.76 0.13; Ru(s) -0.35 -1.66 0.31; Al(s) -3.05 -1.54 -0.07"}}, "notes": ["No barrier was sought between the gas and its adsorbed state."], "run_times": ["a search for a fragment's poses with the learned potential PET-MAD (80 atoms): 972 s on 16 vCPUs (Intel Xeon).", "a search for a step's saddles with the learned potential PET-MAD (80 atoms): 633 s on 16 vCPUs (AMD EPYC).", "rev-vdW-DF2 search for a saddle and its ends in our DFT code, with the learned potential PET-MAD choosing the steps (80 atoms): 504 s on 16 vCPUs (AMD EPYC).", "rev-vdW-DF2 relaxation of a slab in our DFT code (64 atoms): 22 s on 16 vCPUs (AMD EPYC).", "rev-vdW-DF2 single point on a slab in our DFT code, with a search for lower electronic states, 3 runs (64 to 80 atoms): 15 to 615 s each on 16 vCPUs (AMD EPYC, Intel Xeon).", "r²SCAN+rVV10 single point on a slab in our DFT code, with a search for lower electronic states, 2 runs (64 to 80 atoms): 137 to 202 s each on 16 vCPUs (AMD EPYC, Intel Xeon).", "optB88-vdW single point on a slab in our DFT code, with a search for lower electronic states, 2 runs (64 to 80 atoms): 29 to 86 s each on 16 vCPUs (AMD EPYC).", "RPBE single point on a slab in our DFT code, with a search for lower electronic states, 2 runs (64 to 80 atoms): 24 to 30 s each on 16 vCPUs (AMD EPYC).", "searches for saddles and their ends with a learned potential, and not DFT (80 atoms): 16 s on one shared H100.", "rev-vdW-DF2 force constants of an adsorbate by finite differences in our DFT code, 3 runs (80 atoms): 321 to 1,532 s each on 16 vCPUs (AMD EPYC, Intel Xeon)."]}